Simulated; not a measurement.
{"formula": "Ba3Mg4Zn4", "space_group": "Immm", "property": "optical response and colour of a metal", "method": {"name": "r²SCAN", "program": "dft", "known_error": "In our tests on 21 metals, its reflectance near 633 nm missed the measured one by 4 percentage points in the median, but by 19 to 28 in copper, TiN and AuAl₂, and in an earlier test by 38 in VN."}, "notes": ["The spectrum is that of independent particles, without local fields or spin–orbit coupling. The free electrons' damping isn't calculated, but taken as 0.1 eV. The transitions between bands are smeared by 0.1 eV, and their lifetimes, which would smooth peaks and dips, are left out.", "A reflectance is a flat surface's at normal incidence, and the colour is that of its mirror reflection in daylight. They and ε are means over polarisations. The film is free-standing and has that mean ε, and the sunlight is AM1.5G. The sphere is far smaller than the wavelength, and a value for a range is a mean over photon energy.", "The lowest plasmon is taken as the first energy at which ε₁ rises through zero with an ε₂ under 2, or under 5 if that zero is sharp. The strongest peak of energy loss can lie far higher. Over 8 eV ε₁ often grazes zero, so the plasmon can be many eV wide, and another zero could have counted. Its energy hasn't been tested against measurement."], "values": {"unscreened_plasma_energy_of_free_electrons_eV": 3.25, "least_unscreened_plasma_energy_over_polarisations_eV": 2.95, "polarisation_of_plasmon_and_onset": "along a", "lowest_plasmon_eV": 9.86, "interband_onset_eV": null, "reflectance_percent": {"450 nm": 67, "550 nm": 72, "633 nm": 68, "650 nm": 68}, "permittivity_at_633_nm": {"ε1": -12, "ε2": 21}, "interband_ε2": {"0.5 eV": 87, "0.75 eV": 51, "1 eV": 33, "1.25 eV": 22, "1.5 eV": 21, "2 eV": 20, "3 eV": 6.1, "5 eV": 3.0}, "plasmonic_quality_−ε1/ε2_at_633_nm": 0.59, "colour_CIELAB": {"L*": 88, "a*": -4, "b*": 3, "C*": 5}, "sunlight_absorbed_by_an_opaque_piece_percent": 32, "daylight_through_a_10_nm_film_percent": 26, "width_of_hyperbolic_range_eV": 0.0, "absorption_of_a_small_sphere_in_water_um2_per_um3": {"400 to 700 nm": 22, "700 to 1350 nm": 5.4}, "mean_interband_ε2_from_800_to_2500_nm": 38}, "structure": {"cell": {"a": 4.681, "b": 8.369, "c": 15.92}, "sites": [["Ba", "2a", 0, 0, 0], ["Ba", "4j", 0.5, 0, 0.3803], ["Mg", "8l", 0, 0.3124, 0.3208], ["Zn", "4h", 0, 0.185, 0.5], ["Zn", "4i", 0, 0, 0.2238]], "relaxed_in": "r²SCAN", "starting_structure": "a calculated one from the Alexandria database"}, "ground_state": {"method": "r²SCAN", "program": "dft", "energy_above_hull_meV_per_atom": 56, "magnetic_order": "none"}, "notes_on_the_results": {"notes": ["The free electrons' plasma energy is 3.25 eV (3.7 along a, 3.0 along b and 2.9 along c). The plasmon is given for light polarised along a, where the crystal conducts best. With the transitions between bands, the lowest plasmon lies at 9.86 eV, where that polarisation's ε₁ rises through zero and ε₂, with the free electrons' part, is 0.40.", "For light polarised along a, the ε₂ of the transitions between bands is already over 1 at 0.3 eV, the lowest energy that is looked at, so no onset is given. A clear window, in which it stays under 1 just above the plasmon, is looked for only where the plasmon lies under 5 eV.", "At 633 nm, depending on the polarisation, it reflects 72% along a, 68% along b and 66% along c, a contrast of 7 points by the unrounded values.", "The absorption of a small sphere of it in water has no strong, clear peak between 0.5 and 5 eV, but rises to 162 μm² per μm³ by 5 eV. The sphere's plasmon needs ε₁ near −3.5 and a small ε₂.", "From 1.41 eV to 1.77 eV, ε₁ is negative for one polarisation and positive for another. But to count as hyperbolic it has to be larger in size than ε₂ in both, and no such range is 0.05 eV wide. Within that stretch it comes nearest at 1.60 eV, where ε is −11 + 24i along a, 6.3 + 22i along b and −6.2 + 23i along c."]}, "run_times": {"this_property": ["r²SCAN single point with independent-particle optics (11 atoms, 192 k-points, 96-point k-mesh for the optics, 161 bands, k·p interpolation between the k-points): 1.8 min on 4 vCPUs (AMD EPYC)."]}}